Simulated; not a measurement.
{"formula": "Sc8Mg", "space_group": "Fmmm", "property": "relaxed structure and formation energy", "method": {"name": "r²SCAN", "program": "dft", "known_error": "On alloys and other crystals with few anions or none in our tests, it missed measured formation enthalpies by 0.05 eV per atom and volumes by 1.5% on average. Its competing phases and elements may have used any of our builds. Put on one zero, their energies agreed within 0.13 meV per atom in nine of ten, but about one magnetic run in fifty ended in another state."}, "notes": ["A learned potential took the relaxation's first steps, and DFT finished it. No distortion of lower symmetry was looked for, except any that an order of spins or orbitals brings, so the crystal may be unstable against one.", "The hull is built from a list of measured and predicted phases of these elements, in the same method. Most of those were relaxed by a learned potential and then loosely by DFT, which in a few left the potential's cell as it was.", "In our tests the cohesive energies of 22 transition metals missed by 0.4 eV per atom on average, and a compound carries its elements' errors in proportion.", "The states at the Fermi level are averaged over about 0.1 eV.", "A label such as Sc1 counts that element's sites, in the structure's order.", "The formation energy is relative to hcp Sc (ferromagnetic in r²SCAN, unlike the real metal; the moments lower that metal by about 40 meV per Sc atom) and hcp Mg.", "r²SCAN can give a metal moments that are too large, or that the real one lacks, and can choose the wrong order."], "caution": "Some of these results are doubtful; see the notes after them.", "values": {"formation_energy_eV_per_atom": 0.053, "energy_above_hull_meV_per_atom": 63, "cohesive_energy_eV_per_atom": 3.72, "band_gap_eV": 0.0, "states_at_fermi_level_per_eV_per_atom": 0.75, "unenhanced_sommerfeld_coefficient_mJ_per_K2_per_mol_of_atoms": 1.77, "density_g_per_cm3": 2.85, "volume_Å3_per_atom": 24.83, "magnetic_order": "ferrimagnetic", "kind_of_order_is_decided_in_this_method": true, "net_moment_μB_per_formula_unit": 0.48, "dimensions_of_bonding": 3, "is_polar": false, "nearest_neighbours_Å": {"Sc–Sc": 3.19, "Sc–Mg": 3.25}, "neighbours": {"Sc1": "10 Sc (4 at 3.20, 2 at 3.29 and 4 at 3.36 Å) and 2 Mg at 3.25 Å [cuboctahedron]", "Sc2": "10 Sc (2 at 3.23, 4 at 3.25 and 4 at 3.29 Å) and 2 Mg at 3.40 Å [cuboctahedron]", "Sc3": "11 Sc at 3.19 to 3.37 Å and 1 Mg at 3.26 Å [cuboctahedron]", "Mg": "12 Sc (4 at 3.25, 4 at 3.26 and 4 at 3.40 Å) [cuboctahedron]"}, "lowest_mixture_of_other_formulas": [{"formula": "Sc", "share_of_atoms": 0.741}, {"formula": "Sc4Mg3", "space_group": "I4/mmm", "share_of_atoms": 0.259, "formation_energy_eV_per_atom": -0.036, "structure_is_from": "Alexandria"}], "energy_above_that_mixture_meV_per_atom": 63}, "structure": {"cell": {"a": 4.748, "b": 13.173, "c": 14.29}, "sites": [["Sc", "8h", 0, 0.3316, 0], ["Sc", "8i", 0, 0, 0.3299], ["Sc", "16m", 0, 0.1689, 0.1665], ["Mg", "4a", 0, 0, 0]], "relaxed_in": "r²SCAN", "before_relaxation": {"source": "a calculated one from the Alexandria database", "space_group": "I4/mmm", "cell": {"a": 9.735, "c": 4.628}, "sites": [["Sc", "8h", 0.332, 0.332, 0], ["Sc", "8i", 0.3349, 0, 0], ["Mg", "2a", 0, 0, 0]]}}, "notes_on_the_results": {"notes": ["The crystal's relaxation began in space group I4/mmm with 9 atoms in the primitive cell, and didn't keep that symmetry.", "No other structure of this formula was found to lie lower.", "Against the structure on which the magnetic orders were first compared, the lowest one's relaxation strains the crystal by up to 5.8%."]}, "run_times": {"relaxation_and_ground_state": ["The learned potential PET-MAD, first guess at the structure, which DFT may not use (9 atoms): 16 s on 4 vCPUs (AMD EPYC).", "r²SCAN single point, 8 runs (9 atoms): from 10 s (192 k-points, light settings) to 41 s (375 k-points, spin-polarised) on 4 vCPUs, summing to 3.1 min.", "r²SCAN single point, 8 runs (spin-polarised): from 10 s (18 atoms, 96 k-points, light settings) to 34 s (18 atoms, 192 k-points) on 16 vCPUs (AMD EPYC), summing to 2.4 min.", "r²SCAN relaxation, 3 runs (spin-polarised): from 12 s (9 atoms, 160 k-points, 4 steps) to 37 s (18 atoms, 80 k-points, 5 steps) on 16 vCPUs (AMD EPYC), summing to 69 s.", "r²SCAN single point (9 atoms, 192 k-points, spin-polarised, light settings): 81 s on 16 vCPUs (AMD EPYC).", "r²SCAN single point with band energies (9 atoms, 384 k-points, bands at 186 k-points, spin-polarised): 27 s on 16 vCPUs (AMD EPYC).", "Together these used 98 vCPU-minutes."]}}